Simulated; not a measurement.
{"material": "amorphous SiO₂/largely crystalline HfO₂ with an oxide layer of 75% Sr and 25% Tc", "family": "dipole layers between amorphous silica and largely crystalline hafnia", "design": {"dopant": "Tc", "codopant": "Sr", "share": 75}, "added_cations_1e14_per_cm2": {"Sr": 5.44, "Tc": 1.81}, "method": "Learned potentials made this structure. NEP89 quenched the two films, and PET-MAD relaxed them, and then, with every mass set to 25 u, melted the middle of the stack at 5000 K, held it at 3200 K for 4.5 ps, cooled it to 1400 K in 9 ps and then to 100 K, and relaxed it. r²SCAN at 500 eV (PAW, Γ point, dipole correction) then relaxed it for up to 12 steps, towards 0.12 eV/Å. Atoms tagged 0 stayed where the potentials put them, and those tagged 2 moved as one body. The undoped stacks' and crystalline oxides' values were calculated beforehand in the DFT code, with the same PAW files. A threshold shift is the vacuum step of a blank, which is the same stack with a layer of HfO₂, less this stack's. In trials with Tc alone, no chain of bonds joined the silica to the hafnia in 8 of 11 cells. The shift of such a cell is that of two separate faces with the oxide between them, and not of a bonded gate stack.", "check_against_measurements": "This method missed its check: for six elements, differences between mean shifts were 0.32 V off, where 0.25 was allowed and predicting no change gives 0.44. That supports a large change's direction, and not its size. The other quantities are unchecked. Measured with Sr alone, in other stacks: the most negative of five caps of unknown dose (Kirsch et al., Applied Physics Letters, 2008), whose shifts were 0.25 to 0.6 V in size (Sivasubramani et al., VLSI Symposium 2007). No measured shift was compared for Tc.", "limits": "There is no silicon channel, gate metal or fixed charge, and the layer was put at the interface by hand. The potentials have no explicit long-range electrostatics. PET-MAD's energies favour large dipoles more than r²SCAN's do, so it probably exaggerates differences between layers. The slab's free faces can set its gap. The melt's height is fixed by an assumed volume for each oxide, which the added thickness mostly repeats.", "note": "This is one small glass. Its step scatters from glass to glass by 0.6 to 1.2 V, depending on the layer, so only the mean of many is a prediction. A state's shares are as the DFT code divides it among the atoms, and another division would give other shares.", "zero_of_the_shifts": "The blank only adds HfO₂ to HfO₂, which should shift nothing, yet its vacuum step lies 0.26 ± 0.05 V from that of the stack with no layer, for an unknown cause. So the zero of these shifts is unsure by about that much, and those from the blank were mostly more negative than the measured ones.", "threshold_shift_of_all_cells_V": {"mean": -0.883, "standard_error": 0.09, "cells": 110, "mean_from_the_stack_with_no_layer": -0.602}, "r2SCAN": {"vacuum_step_hafnia_less_silica_eV": -0.992, "slab_gap_eV": 1.385, "highest_filled_state_shares": {"O": 0.94, "Si": 0.0, "Hf": 0.05, "Sr": 0.01, "Tc": 0.0}, "lowest_empty_state_shares": {"O": 0.48, "Si": 0.01, "Hf": 0.01, "Sr": 0.01, "Tc": 0.5}, "threshold_shift_V": -0.374, "largest_force_left_eV_per_angstrom": 1.625, "dopants": {"Sr": {"effective_coordination_number": 5.64, "oxygen_bond_angstrom": 2.586, "share_of_its_oxygens_on_Si": 0.59, "share_of_its_oxygens_on_Hf": 0.52}, "Tc": {"effective_coordination_number": 4.1, "oxygen_bond_angstrom": 1.763, "share_of_its_oxygens_on_Si": 0.11, "share_of_its_oxygens_on_Hf": 0.44}}, "Si_O_Si_bridges": 43, "oxygens_on_one_Si": 11, "O_O_bonds": 0}, "structure_from_the_learned_potentials": {"cell_angstrom": [10.5, 10.5, 30.0], "elements": "O O O O O Si Si O Si Si Si Si O O O O O O Si O O O Si O Si Si O Si Si O O O O O O Si O O O O Si O O O O Si Si Si O O O Si Si Si O O O O O O O Si O O O Si O O Si Si O O Hf O O O Hf Hf O O O O Hf O O Hf O O Hf O Hf O O O Hf O O O O O Hf Hf O O O O O O O Hf O O O O O O O Hf Hf Hf Hf O O O O O Hf O O Hf Hf O O Hf Hf O O Hf Hf O Hf Hf O O O O O Sr O O O O Sr O O Sr O O Sr Sr O O Tc Sr Tc", "tags": "000111011101001011000011101100111010001100010100101011000010011110001111122112112121112111222211122221122222211211121122211122222212112112111221111111111111111111111", "positions_angstrom": [[0.65, 7.372, 8.634], [7.923, 1.244, 8.862], [8.606, 9.774, 5.85], [1.67, 3.32, 12.346], [5.912, 8.451, 9.781], [7.195, 7.436, 9.881], [7.054, 9.508, 6.292], [6.584, 6.531, 11.082], [8.174, 2.822, 9.237], [6.604, 4.844, 10.717], [3.577, 5.791, 7.224], [2.492, 10.295, 16.729], [9.646, 9.429, 8.157], [1.666, 3.479, 5.298], [8.735, 8.045, 10.116], [0.365, 2.667, 7.396], [3.925, 2.039, 12.674], [0.128, 2.722, 17.372], [6.63, 6.561, 7.028], [2.725, 1.775, 6.919], [2.504, 6.864, 6.625], [7.392, 6.573, 8.472], [2.769, 2.366, 11.626], [2.001, 0.875, 11.363], [7.514, 4.262, 13.38], [6.426, 0.661, 8.6], [5.554, 0.462, 9.949], [9.469, 4.306, 11.137], [10.016, 9.482, 6.589], [9.395, 3.806, 5.525], [8.287, 5.127, 10.424], [5.079, 8.702, 19.517], [5.116, 9.569, 12.112], [0.58, 0.2, 6.406], [8.912, 3.894, 12.632], [1.262, 1.297, 7.409], [8.175, 3.65, 7.838], [7.003, 2.709, 5.598], [6.896, 3.176, 10.207], [5.141, 4.892, 9.907], [0.353, 3.848, 6.249], [1.536, 0.612, 8.837], [5.041, 6.431, 7.316], [3.35, 9.483, 10.041], [3.737, 4.37, 6.479], [0.36, 1.688, 16.154], [5.783, 1.675, 5.908], [3.136, 2.977, 5.914], [9.551, 2.982, 10.145], [4.432, 2.27, 5.181], [7.01, 2.91, 14.112], [7.929, 3.869, 6.251], [3.548, 4.729, 9.996], [1.93, 10.268, 10.135], [6.676, 9.743, 7.865], [6.801, 7.912, 6.122], [5.627, 1.62, 7.542], [6.175, 0.134, 5.466], [0.3, 5.191, 11.328], [0.434, 5.36, 6.866], [0.163, 8.031, 6.172], [10.139, 8.463, 9.367], [0.649, 9.264, 10.428], [6.28, 4.444, 12.314], [7.036, 0.628, 17.189], [0.928, 6.899, 7.078], [2.892, 5.455, 8.656], [7.207, 5.324, 6.141], [4.942, 9.5, 10.55], [1.639, 4.982, 12.275], [3.185, 3.12, 10.22], [2.945, 5.446, 11.346], [7.571, 2.093, 15.832], [1.508, 0.038, 22.806], [10.252, 8.143, 24.817], [6.457, 6.264, 20.887], [4.921, 4.623, 17.304], [3.255, 1.455, 23.29], [10.422, 6.508, 21.249], [2.683, 8.952, 17.637], [6.756, 0.085, 24.761], [4.13, 4.788, 15.508], [10.253, 6.703, 23.293], [4.898, 1.013, 19.138], [6.89, 8.629, 17.416], [6.793, 1.852, 18.965], [5.003, 7.818, 23.003], [3.025, 3.943, 20.52], [3.311, 2.327, 19.125], [8.651, 0.774, 19.108], [5.004, 9.291, 24.392], [8.515, 5.29, 22.807], [3.254, 0.086, 24.763], [8.501, 7.816, 23.005], [4.813, 10.334, 20.712], [2.932, 9.224, 20.549], [5.41, 3.561, 19.463], [6.75, 8.144, 24.819], [5.004, 2.569, 23.0], [6.756, 5.334, 24.762], [5.004, 4.041, 24.39], [10.062, 2.334, 19.272], [0.192, 3.991, 20.089], [10.257, 5.335, 24.767], [3.254, 5.336, 24.764], [3.255, 8.146, 24.817], [8.515, 0.038, 22.807], [1.506, 5.288, 22.808], [10.256, 0.084, 24.764], [1.419, 0.027, 20.752], [3.309, 6.536, 21.11], [8.504, 2.567, 23.004], [4.732, 6.188, 18.787], [1.798, 6.38, 18.89], [8.211, 3.231, 19.144], [1.504, 7.816, 23.006], [3.196, 3.761, 17.728], [1.457, 5.419, 20.614], [3.253, 6.706, 23.292], [6.752, 6.705, 23.293], [1.504, 9.291, 24.392], [0.851, 0.157, 16.552], [10.191, 1.296, 21.206], [10.467, 9.303, 20.384], [5.009, 0.042, 22.806], [10.256, 2.894, 24.814], [8.505, 9.29, 24.392], [6.752, 2.895, 24.816], [1.507, 2.566, 23.003], [1.507, 4.04, 24.392], [6.584, 7.474, 19.17], [3.256, 2.894, 24.816], [7.911, 6.074, 18.171], [4.739, 5.064, 20.662], [6.753, 1.457, 23.291], [6.226, 6.162, 16.362], [9.414, 1.458, 15.416], [8.508, 4.04, 24.391], [3.175, 7.764, 19.155], [6.72, 0.908, 20.969], [8.73, 10.154, 20.726], [10.256, 1.453, 23.29], [5.005, 5.291, 22.806], [3.327, 1.205, 21.17], [8.211, 9.211, 15.137], [1.483, 1.428, 19.322], [6.14, 3.03, 17.007], [1.613, 4.753, 15.914], [7.487, 5.558, 14.322], [1.432, 2.295, 15.104], [3.002, 10.167, 15.194], [3.184, 1.128, 17.329], [1.304, 0.109, 13.741], [9.206, 6.836, 15.933], [1.729, 5.694, 13.681], [3.987, 2.08, 15.197], [6.327, 0.657, 14.913], [8.53, 4.125, 16.242], [5.023, 6.387, 13.779], [8.632, 5.206, 20.417], [5.568, 8.632, 15.148], [7.693, 8.568, 20.275], [7.98, 5.775, 16.354], [6.125, 1.321, 12.28], [6.772, 9.568, 15.909]]}, "structure_after_r2SCAN": {"cell_angstrom": [10.5, 10.5, 30.0], "elements": "O O O O O Si Si O Si Si Si Si O O O O O O Si O O O Si O Si Si O Si Si O O O O O O Si O O O O Si O O O O Si Si Si O O O Si Si Si O O O O O O O Si O O O Si O O Si Si O O Hf O O O Hf Hf O O O O Hf O O Hf O O Hf O Hf O O O Hf O O O O O Hf Hf O O O O O O O Hf O O O O O O O Hf Hf Hf Hf O O O O O Hf O O Hf Hf O O Hf Hf O O Hf Hf O Hf Hf O O O O O Sr O O O O Sr O O Sr O O Sr Sr O O Tc Sr Tc", "tags": "000111011101001011000011101100111010001100010100101011000010011110001111122112112121112111222211122221122222211211121122211122222212112112111221111111111111111111111", "positions_angstrom": [[0.65, 7.372, 8.634], [7.923, 1.244, 8.862], [8.606, 9.774, 5.85], [1.828, 3.194, 12.431], [5.954, 8.469, 9.835], [7.201, 7.416, 9.884], [7.054, 9.508, 6.292], [6.58, 6.484, 11.045], [8.203, 2.819, 9.226], [6.644, 4.81, 10.752], [3.577, 5.791, 7.224], [2.472, 8.658, 16.034], [9.646, 9.429, 8.157], [1.666, 3.479, 5.298], [8.749, 8.031, 10.131], [0.365, 2.667, 7.396], [4.172, 1.959, 12.478], [0.682, 1.439, 16.782], [6.63, 6.561, 7.028], [2.725, 1.775, 6.919], [2.504, 6.864, 6.625], [7.392, 6.573, 8.472], [2.878, 2.231, 11.628], [2.118, 0.758, 11.34], [7.608, 4.035, 13.37], [6.426, 0.661, 8.6], [5.477, 0.441, 9.877], [9.534, 4.263, 11.112], [10.016, 9.482, 6.589], [9.395, 3.806, 5.525], [8.336, 5.108, 10.459], [5.037, 7.242, 18.372], [4.949, 9.656, 12.066], [0.58, 0.2, 6.406], [9.03, 3.846, 12.614], [1.262, 1.297, 7.409], [8.175, 3.65, 7.838], [7.003, 2.709, 5.598], [6.946, 3.152, 10.23], [5.16, 4.803, 9.948], [0.353, 3.848, 6.249], [1.536, 0.612, 8.837], [5.041, 6.431, 7.316], [3.329, 9.366, 9.911], [3.737, 4.37, 6.479], [0.716, 0.448, 15.498], [5.783, 1.675, 5.908], [3.136, 2.977, 5.914], [9.593, 2.96, 10.1], [4.432, 2.27, 5.181], [7.29, 2.553, 13.909], [7.929, 3.869, 6.251], [3.561, 4.647, 9.967], [1.965, 10.238, 10.093], [6.676, 9.743, 7.865], [6.801, 7.912, 6.122], [5.627, 1.62, 7.542], [6.175, 0.134, 5.466], [0.396, 5.098, 11.326], [0.434, 5.36, 6.866], [0.163, 8.031, 6.172], [10.137, 8.451, 9.356], [0.667, 9.226, 10.439], [6.39, 4.425, 12.377], [7.371, -0.532, 16.522], [0.928, 6.899, 7.078], [2.892, 5.455, 8.656], [7.207, 5.324, 6.141], [4.88, 9.484, 10.512], [1.717, 4.83, 12.265], [3.128, 3.066, 10.186], [2.995, 5.367, 11.337], [7.888, 1.16, 15.262], [1.672, -1.507, 22.075], [10.416, 6.599, 24.085], [6.625, 4.903, 20.175], [5.192, 3.395, 16.658], [3.419, -0.09, 22.559], [10.558, 4.919, 20.49], [2.485, 7.356, 16.993], [6.92, -1.46, 24.03], [4.267, 4.176, 15.178], [10.417, 5.158, 22.562], [5.219, -0.447, 18.39], [7.566, 7.42, 16.704], [7.045, 0.563, 18.406], [5.167, 6.273, 22.272], [3.258, 2.374, 19.667], [3.472, 0.652, 18.375], [8.83, -0.658, 18.484], [5.168, 7.746, 23.66], [8.679, 3.745, 22.076], [3.418, -1.459, 24.032], [8.665, 6.271, 22.274], [5.182, 8.742, 19.898], [3.159, 7.636, 19.862], [6.004, 2.188, 19.085], [6.914, 6.599, 24.088], [5.168, 1.024, 22.268], [6.92, 3.789, 24.031], [5.168, 2.496, 23.659], [10.342, 0.786, 18.548], [0.326, 2.327, 19.602], [10.421, 3.79, 24.035], [3.418, 3.791, 24.033], [3.419, 6.601, 24.086], [8.679, -1.507, 22.076], [1.67, 3.743, 22.076], [10.42, -1.461, 24.033], [1.587, -1.625, 20.05], [3.37, 4.982, 20.408], [8.668, 1.022, 22.273], [4.788, 4.691, 18.264], [1.927, 4.688, 18.099], [8.623, 1.808, 18.034], [1.668, 6.271, 22.275], [3.674, 2.112, 16.965], [1.59, 3.818, 19.894], [3.417, 5.161, 22.561], [6.916, 5.16, 22.562], [1.668, 7.746, 23.661], [0.921, -1.177, 15.84], [10.386, -0.296, 20.483], [10.522, 7.726, 19.694], [5.173, -1.503, 22.075], [10.42, 1.349, 24.083], [8.669, 7.745, 23.661], [6.916, 1.35, 24.084], [1.671, 1.022, 22.272], [1.671, 2.495, 23.66], [6.59, 6.044, 18.522], [3.42, 1.349, 24.085], [8.742, 5.318, 17.94], [4.892, 3.521, 20.017], [6.917, -0.088, 22.56], [6.704, 4.929, 16.784], [9.727, 0.524, 14.819], [8.672, 2.495, 23.66], [3.225, 6.202, 18.463], [6.918, -0.316, 20.353], [8.823, 8.661, 20.044], [10.42, -0.092, 22.559], [5.169, 3.746, 22.074], [3.573, -0.4, 20.381], [8.636, 8.218, 14.34], [1.679, -0.243, 18.591], [6.384, 1.795, 16.421], [1.917, 3.531, 15.597], [7.619, 5.171, 14.517], [1.839, 0.876, 14.433], [2.928, 8.375, 14.492], [3.361, -0.614, 16.636], [1.1, -1.395, 13.182], [9.893, 5.874, 15.61], [1.91, 5.496, 13.678], [4.248, 0.329, 14.603], [6.965, -0.167, 14.159], [9.126, 3.324, 15.919], [4.368, 6.137, 13.663], [8.732, 3.551, 19.749], [5.837, 7.932, 14.714], [7.093, 7.626, 19.797], [8.625, 4.929, 16.176], [6.37, 1.236, 12.001], [7.324, 8.555, 15.364]]}, "run_times": ["melt and quench of 2 cells with the learned potential PET-MAD, 64 runs (165 atoms): 2,570 to 5,866 s each on 4 vCPUs (AMD EPYC, Intel Xeon).", "r²SCAN relaxation, 127 runs (165 atoms): 171 to 1,228 s each on 16 vCPUs (AMD EPYC, Intel Xeon).", "HSE06 single point, 4 runs (165 atoms): 699 to 2,235 s each on 16 vCPUs (AMD EPYC, Intel Xeon)."]}